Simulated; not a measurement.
{"formula": "K4ZnAs2", "space_group": "R-3m", "property": "point defect", "of": {"defect": "Li on Zn's site"}, "method": {"name": "r²SCAN+rVV10 supercell at one k-point, searched from several starting structures in PBEsol, corrected for its size, and set against HSE06's band edges", "program": "VASP 6.6.1, with our DFT code for the band edges and the permittivity, and pydefect 0.10.1 for the correction", "known_error": "Twenty-four acceptors' levels were 0.26 eV from measured ones on average, and mostly too deep, and localised holes were up to 0.8 eV too deep; formation energies were 0.5 eV off for Schottky and Frenkel pairs, nearly all in halides, and a like calculation of neutral oxygen vacancies was 0.8 eV off."}, "notes": ["Charges from +3 to −1 were calculated, in a supercell of 56 atoms whose images lie 11.4 Å apart. There, at one mean-value k-point, away from Γ, VASP relaxed twelve defect structures with PBEsol, and then, with r²SCAN+rVV10, the best at each charge that the defect held. A relaxation stops, often at its first step in the second functional, once it is predicted to gain under 4 meV more in the first or 8 meV in the second, and that gain is counted. One that runs out of steps may have up to 50 meV left. The size correction (after Kumagai and Oba) uses a static permittivity of 6.4 to 10.3 by axis.", "Only the nearest neighbours are listed, so longer bonds may be left out.", "The remaining notes are on the crystal's structure and ground state.", "The gap in r²SCAN+rVV10 is typically 20 to 30% too narrow, by our tests."], "caution": "Some of these results are doubtful; see the notes after them.", "structure": {"cell": {"a": 5.69, "c": 26.706}, "sites": [["K", "6c", 0, 0, 0.2085], ["K", "6c", 0, 0, 0.3829], ["Zn", "3a", 0, 0, 0], ["As", "6c", 0, 0, 0.0854]], "relaxed_in": "r²SCAN+rVV10", "starting_structure": "a measured one from the Crystallography Open Database"}, "values": {"host_band_gap_eV": 1.43, "stable_charges": [0, -1], "further_charges_may_be_stable": true, "transition_levels": [{"charges": "0/-1", "above_valence_band_eV": 1.01, "below_conduction_band_eV": 0.42, "kind": "hole localised at the defect"}], "formation_energy_with_fermi_level_at_valence_band_top_eV": {"0": 0.58, "-1": 1.59}, "formation_energy_with_fermi_level_in_mid_gap_eV": 0.58, "growth_for_these_energies": {"favours_the_defect": "most", "chemical_potentials_from_elements_at_0_K_eV": {"Li": -0.81, "Zn": -0.89}, "in_equilibrium_with": ["solid K₃As from the Materials Project", "solid K₅As₄ from the Materials Project", "solid KLi₂As from the Materials Project"]}, "unpaired_electrons": {"0": 1, "-1": 0}, "capture_of_a_carrier": {"charge_before": 0, "captures": "electron", "zero_phonon_line_eV": 0.42, "relaxation_energy_eV": 0.24, "mean_phonon_energy_meV": 21, "huang_rhys_factor": 11.3, "classical_barrier_to_nonradiative_capture_eV": 0.04, "emission_peak_if_radiative_eV": null, "emission_width_at_300_K_eV": null}}, "ground_state": {"method": "r²SCAN+rVV10", "program": "our DFT code", "energy_above_hull_meV_per_atom": 0, "magnetic_order": "none"}, "notes_on_the_results": {"notes": ["Aligned by the mean electrostatic potential, HSE06's valence-band top lies 0.21 eV below r²SCAN+rVV10's, and its conduction-band bottom 0.13 eV above r²SCAN+rVV10's, whose gap is 1.09 eV with the supercell's settings. Unless it is said below, a deep level stays put while those edges move, so its depth changes by that edge's shift.", "At the level (0/−1) the hole is localised on and around one As (one with 7 K and 1 Li neighbours). Its energy is taken from the orbital that it empties, in the distorted cell with that orbital filled, since r²SCAN would spread it out, and moves with the valence-band top from r²SCAN to HSE06. It isn't known whether the defect can turn positive, since no starting structure put a second hole into the first one's distortion.", "At a charge of −1, it has 2 As at 2.37 Å, where Zn had 2 As at 2.28 Å. At a charge of 0 the defect has the localised hole. 40% of its orbital is on one As, with 20% on another As, 4.7 Å away. The first As's bond to Li, of 2.38 Å, hardly changes, and its 7 bonds to K, of 3.22 to 3.39 Å, lengthen by between 0.06 and 0.09 Å.", "At a charge of 0 the defect can capture an electron from the conduction-band bottom, which frees 0.42 eV. The atoms then move, by 2.0 amu^½ Å in mass-weighted distance, and give 0.24 eV to phonons, so the emission peaks at 0.18 eV. Of that relaxation, 0.13 eV is the correction for the cell's size, mostly for the ions' polarisation beyond it. The motion and its forces are only those within the cell. By the forces that set off that motion, the phonons' mean energy is 21 meV, and so the Huang–Rhys factor is 11. That makes the band 0.17 eV wide at half its height in the cold, and 0.27 eV at 300 K. The two states' parabolas cross 0.04 eV up, which is the classical barrier to capture without light. Any error in HSE06's gap passes into these energies. Stiff modes rule the phonons' mean energy, so the Huang–Rhys factor is a lower bound. By these energies so much of what the capture frees goes to phonons that it would hardly give light, so its peak and width are only for information. In our tests in GaN, this method's emission peaks were 0.15 to 0.9 eV too low."]}, "run_times": {"this_property": ["Our DFT code, r²SCAN single point, 2 runs (7 atoms): 5 s (32 k-points) and 8 s (196 k-points) on 4 vCPUs (AMD EPYC).", "Our DFT code, r²SCAN single point with band energies, 3 runs (7 atoms, 32 k-points): from 6 s (bands at 12 k-points) to 10 s (bands at 47 k-points) on 4 vCPUs (AMD EPYC), summing to 23 s.", "Our DFT code, HSE06 single point (7 atoms, 64 k-points): 46 s on 16 vCPUs (AMD EPYC).", "Our DFT code, r²SCAN single point with band energies (7 atoms, 108 k-points, bands at 4 k-points): 6 s on 4 vCPUs (AMD EPYC).", "Our DFT code, r²SCAN DFPT Γ-point phonons, permittivity and Born charges with their ground state (7 atoms, 108 k-points, further k-points of its own for the field's response): 30 s on 16 vCPUs (AMD EPYC).", "pydefect, finite-size charge corrections, 19 runs: 2 to 4 s each on 4 vCPUs, summing to 45 s.", "Its runs, timed or not, include those on the perfect crystal, and any on an element, but not those behind its hull of competing phases."]}}